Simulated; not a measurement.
{"formula": "K3USb3Se8", "space_group": "R-3m", "property": "electric field gradients and quadrupole couplings", "method": {"name": "r²SCAN+rVV10", "program": "dft", "known_error": "In our tests on 74 crystals, none a known magnet or with a U, 83 quadrupole couplings lay typically 10% from the measured ones, but small ones can be far off, and in four salts with nearly degenerate d orbitals Fe's Mössbauer splittings were mostly 1.6 to 3 times too large."}, "notes": ["The gradients are for atoms at rest. Vzz is the tensor's principal value of largest size. A coupling is the size of eQVzz/h, for the isotope's tabulated quadrupole moment Q (Stone, IAEA, INDC(NDS)-0833, 2021). A site's number counts its element's sites in the structure's order.", "Spin–orbit coupling is left out, which can move the gradients at and beside U and Sb. In our tests it moved some heavy elements' by next to nothing, and Bi's in Bi₂Se₃ by over half.", "The remaining notes are on the crystal's structure and ground state.", "A partly filled 5f shell has several states in r²SCAN, and a calculation can end in one that is up to 0.1 eV per atom above the lowest, with another gap and another ranking of the magnetic orders.", "The ground state's moments on uranium are the spins alone, without the orbital moments that spin–orbit coupling brings. The real moments on uranium, and their order, may be quite different, or they may vanish.", "r²SCAN puts the filled 5f levels of uranium too high and the empty ones too low, so the real gap may be much wider than r²SCAN's.", "The ground state's band edges weren't searched for again with spin–orbit coupling, so its gap with that may be too wide. The ground state's two gaps alone don't show whether spin–orbit coupling has inverted the bands.", "With spin–orbit coupling a gap in r²SCAN+rVV10 is usually too narrow, unless the bands are inverted, so it needn't be nearer the real one than the gap without.", "r²SCAN+rVV10 can choose the wrong magnetic order, or give one to a crystal that really has none."], "caution": "Some of these results are doubtful; see the notes after them.", "values": {"sites": {"K": {"Vzz_1e21_V_per_m2": -1.43, "asymmetry": 0.29, "isotope": "39K", "quadrupole_coupling_size_MHz": 2.09, "highest_NQR_line_MHz": 1.06}, "U": {"Vzz_1e21_V_per_m2": null}, "Sb": {"Vzz_1e21_V_per_m2": 3.28, "asymmetry": 0.88, "Vzz_axis": "at right angles to c", "isotope": "121Sb", "quadrupole_coupling_size_MHz": 43.0, "highest_NQR_line_MHz": 11.6}, "Se1": {"Vzz_1e21_V_per_m2": -2.06, "asymmetry": 0.07}, "Se2": {"Vzz_1e21_V_per_m2": -16.9, "asymmetry": 0.1}}}, "structure": {"cell": {"a": 8.324, "c": 23.041}, "sites": [["K", "9d", 0.5, 0, 0.5], ["U", "3a", 0, 0, 0], ["Sb", "9e", 0.5, 0, 0], ["Se", "6c", 0, 0, 0.2632], ["Se", "18h", 0.1651, 0.8349, 0.0681]], "relaxed_in": "r²SCAN+rVV10", "starting_structure": "a calculated one from the Alexandria database"}, "ground_state": {"method": "r²SCAN+rVV10", "program": "dft", "energy_above_hull_meV_per_atom": 23, "magnetic_order": "antiferromagnetic"}, "notes_on_the_results": {"notes": ["In 10²¹ V/m², Vzz comes out as −7.84 (asymmetry 0.88) at U. That isn't given as a value, since the f shell may be partly filled, and this calculation can't be relied on for which of its orbitals are filled.", "By Löwdin's projections, Sb's p orbital along the axis of Vzz holds 0.75 electrons, and the two across it 0.79 each on average. These counts move charge from anions to cations, so they compare only between sites with like neighbours, and to about 0.03 electron. In our tests an imbalance of under 0.2 electron followed the gradient poorly.", "The gradients are those of the magnetic state, whose order, uneven filling of the orbitals or slight distortion can give a site a gradient or an asymmetry that the structure's symmetry forbids. Where it makes a site's atoms differ, the largest is given. Vzz runs from +2.65 to +3.28 at Sb. An NQR line leaves out the hyperfine field of that order, which would split it.", "Where the asymmetry is near 1, Vzz's sign and axis say little.", "The remaining notes are on the crystal's structure and ground state.", "In its magnetic order, a distortion strains the crystal by up to 0.3%, which is averaged out in the structure that is given."]}, "run_times": {"this_property": ["r²SCAN+rVV10 single point with electric field gradients (30 atoms, 48 k-points, spin-polarised): 15 min on 32 vCPUs (Intel Xeon).", "r²SCAN+rVV10 single point (30 atoms, 48 k-points, spin-polarised): 12 min on 32 vCPUs (Intel Xeon).", "Together these used 14 vCPU-hours."]}}